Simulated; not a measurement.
{"formula": "MoN", "space_group": "P6_3mc", "property": "magnetic order and moments", "units": {"net spin moment": "μB per formula unit", "spin moment of Mo": "μB"}, "notes": ["An atom's calculated moment is the spin within a sphere whose radius is about 0.4 of its shortest bond. That isn't what is measured: in an ionic crystal it leaves out part of the ion's spin, a tenth in one test. So no difference from a measured moment is worked out.", "The measured volume is a single paper's, mostly at room temperature, and other papers' can differ from it by 1 or 2%.", "A ground state's magnetic order is among collinear orders.", "A ground state's net spin moment is of the spins alone.", "A ground state's spin moment of Mo is of the spin within an atomic sphere.", "A hybrid's magnetic order is among a few collinear orders from r²SCAN's search.", "The starting structure is a measured one from the Crystallography Open Database, with 16 atoms in the primitive cell.", "The ground states with a U are in PBE+U (U = 4.38 eV on Mo).", "Each ground state has the lowest of a few collinear magnetic orders, which needn't be the real crystal's.", "A method without structure_from relaxed the crystal itself. Its time sums all of its runs on this crystal, with any search of magnetic orders. A method with structure_from starts from that ground state, whose runs its time leaves out, and so does one with relaxed_again_from, which then relaxes the crystal by its own method. Runs on elements and free atoms, which many crystals share, are mostly left out too. Machines differ, so like runs' times can differ severalfold. K-points are counted before symmetry."], "calculated": {"the local density approximation": [{"method": "LDA", "program": "our DFT code", "values": {"magnetic order": "none", "net spin moment": 0.0, "spin moment of Mo": 0.0}, "volume_above_measured_percent": -3.5, "vCPU_hours": 0.21, "longest_run": "Our DFT code, LDA relaxation (16 atoms, 9×9×9 k-mesh, 6 steps): 26 s on 16 vCPUs (Intel Xeon)"}], "GGAs": [{"method": "AM05", "program": "VASP 6.6.1", "values": {"magnetic order": "none", "net spin moment": 0.0, "spin moment of Mo": 0.0}, "volume_above_measured_percent": -2.4}, {"method": "BLYP", "program": "our DFT code", "values": {"magnetic order": "none", "net spin moment": 0.0, "spin moment of Mo": 0.0}, "volume_above_measured_percent": 5.6, "vCPU_hours": 0.17, "longest_run": "Our DFT code, BLYP relaxation (16 atoms, 7×7×7 k-mesh, 10 steps): 26 s on 4 vCPUs (AMD EPYC)"}, {"method": "PBE", "program": "our DFT code", "values": {"magnetic order": "none", "net spin moment": 0.0, "spin moment of Mo": 0.0}, "volume_above_measured_percent": 1.1, "vCPU_hours": 0.2, "longest_run": "Our DFT code, PBE relaxation (16 atoms, 7×7×7 k-mesh, 8 steps): 19 s on 4 vCPUs (AMD EPYC)"}, {"method": "PBEsol", "program": "our DFT code", "values": {"magnetic order": "none", "net spin moment": 0.0, "spin moment of Mo": 0.0}, "volume_above_measured_percent": -1.8, "vCPU_hours": 0.24, "longest_run": "Our DFT code, PBEsol single point with band energies (16 atoms, 7×7×7 k-mesh, bands at 133 k-points): 23 s on 16 vCPUs (Intel Xeon)"}, {"method": "revPBE", "program": "our DFT code", "values": {"magnetic order": "none", "net spin moment": 0.0, "spin moment of Mo": 0.0}, "volume_above_measured_percent": 2.1, "vCPU_hours": 0.15, "longest_run": "Our DFT code, revPBE relaxation (16 atoms, 7×7×7 k-mesh, 9 steps): 22 s on 4 vCPUs (AMD EPYC)"}, {"method": "RPBE", "program": "our DFT code", "values": {"magnetic order": "none", "net spin moment": 0.0, "spin moment of Mo": 0.0}, "volume_above_measured_percent": 2.6, "vCPU_hours": 0.14, "longest_run": "Our DFT code, RPBE relaxation (16 atoms, 7×7×7 k-mesh, 9 steps): 21 s on 4 vCPUs (AMD EPYC)"}], "GGAs with dispersion forces": [{"method": "BEEF-vdW", "program": "VASP 6.6.1", "values": {"magnetic order": "none", "net spin moment": 0.0, "spin moment of Mo": 0.0}, "volume_above_measured_percent": 1.8}, {"method": "optB86b-vdW", "program": "VASP 6.6.1", "values": {"magnetic order": "none", "net spin moment": 0.0, "spin moment of Mo": 0.0}, "volume_above_measured_percent": 0.0}, {"method": "optB88-vdW", "program": "VASP 6.6.1", "values": {"magnetic order": "none", "net spin moment": 0.0, "spin moment of Mo": 0.0}, "volume_above_measured_percent": 1.6}, {"method": "PBE+D3", "program": "our DFT code", "values": {"magnetic order": "none", "net spin moment": 0.0, "spin moment of Mo": 0.0}, "volume_above_measured_percent": -1.2, "vCPU_hours": 0.24, "longest_run": "Our DFT code, PBE+D3 single point (16 atoms, 252 k-points, spin-polarised, light settings): 32 s on 4 vCPUs (Intel Xeon)"}, {"method": "rev-vdW-DF2", "program": "VASP 6.6.1", "values": {"magnetic order": "none", "net spin moment": 0.0, "spin moment of Mo": 0.0}, "volume_above_measured_percent": 0.1}, {"method": "revPBE+D3", "program": "our DFT code", "values": {"magnetic order": "none", "net spin moment": 0.0, "spin moment of Mo": 0.0}, "volume_above_measured_percent": -2.4, "vCPU_hours": 0.31, "longest_run": "Our DFT code, revPBE+D3 relaxation (16 atoms, 9×9×9 k-mesh, 6 steps): 32 s on 16 vCPUs (Intel Xeon)"}, {"method": "rVV10", "program": "VASP 6.6.1", "values": {"magnetic order": "none", "net spin moment": 0.0, "spin moment of Mo": 0.0}, "volume_above_measured_percent": 4.2}, {"method": "vdW-DF-cx", "program": "VASP 6.6.1", "values": {"magnetic order": "none", "net spin moment": 0.0, "spin moment of Mo": 0.0}, "volume_above_measured_percent": -1.1}, {"method": "vdW-DF2", "program": "VASP 6.6.1", "values": {"magnetic order": "none", "net spin moment": 0.0, "spin moment of Mo": 0.0}, "volume_above_measured_percent": 8.8}, {"method": "vdW-DF3-opt2", "program": "VASP 6.6.1", "values": {"magnetic order": "none", "net spin moment": 0.0, "spin moment of Mo": 0.0}, "volume_above_measured_percent": -0.2}], "meta-GGAs": [{"method": "LAK", "program": "VASP 6.6.1", "values": {"magnetic order": "none", "net spin moment": 0.0, "spin moment of Mo": 0.0}, "volume_above_measured_percent": 3.4}, {"method": "MS2", "program": "VASP 6.6.1", "values": {"magnetic order": "none", "net spin moment": 0.0, "spin moment of Mo": 0.0}, "volume_above_measured_percent": -0.7}, {"method": "OFR2", "program": "VASP 6.6.1", "values": {"magnetic order": "none", "net spin moment": 0.0, "spin moment of Mo": 0.0}, "volume_above_measured_percent": -0.5}, {"method": "revTPSS", "program": "VASP 6.6.1", "values": {"magnetic order": "none", "net spin moment": 0.0, "spin moment of Mo": 0.0}, "volume_above_measured_percent": -0.4}, {"method": "r²SCAN", "program": "our DFT code", "values": {"magnetic order": "none", "net spin moment": 0.0, "spin moment of Mo": 0.0}, "volume_above_measured_percent": 0.3, "vCPU_hours": 0.25, "longest_run": "Our DFT code, r²SCAN single point with band energies (16 atoms, 7×7×7 k-mesh, bands at 133 k-points): 87 s on 4 vCPUs (Intel Xeon)"}, {"method": "r²SCAN", "program": "VASP 6.6.1", "values": {"magnetic order": "none", "net spin moment": 0.0, "spin moment of Mo": 0.0}, "volume_above_measured_percent": 0.3}, {"method": "r²SCAN+D3", "program": "our DFT code", "values": {"magnetic order": "none", "net spin moment": 0.0, "spin moment of Mo": 0.0}, "volume_above_measured_percent": -0.7, "vCPU_hours": 0.43, "longest_run": "Our DFT code, r²SCAN+D3 relaxation (16 atoms, 9×9×9 k-mesh, 8 steps): 35 s on 16 vCPUs (Intel Xeon)"}, {"method": "r²SCAN+D4", "program": "our DFT code", "values": {"magnetic order": "none", "net spin moment": 0.0, "spin moment of Mo": 0.0}, "volume_above_measured_percent": -0.5, "vCPU_hours": 0.33, "longest_run": "Our DFT code, r²SCAN+D4 single point (16 atoms, 252 k-points, spin-polarised, light settings): 63 s on 4 vCPUs (Intel Xeon)"}, {"method": "r²SCAN+rVV10", "program": "our DFT code", "values": {"magnetic order": "none", "net spin moment": 0.0, "spin moment of Mo": 0.0}, "volume_above_measured_percent": -0.3, "vCPU_hours": 0.32, "longest_run": "Our DFT code, r²SCAN+rVV10 single point (16 atoms, 252 k-points, spin-polarised, light settings): 42 s on 4 vCPUs (Intel Xeon)"}, {"method": "SCAN", "program": "VASP 6.6.1", "values": {"magnetic order": "none", "net spin moment": 0.0, "spin moment of Mo": 0.0}, "volume_above_measured_percent": -0.2}], "functionals with a Hubbard U": [{"method": "PBE+U", "program": "our DFT code", "qualified_as": {"magnetic order": "its energy against the other sort of order wasn't established", "net spin moment": "in its own antiferromagnetic order"}, "values": {"magnetic order": "antiferromagnetic", "net spin moment": 0.0, "spin moment of Mo": 1.64}, "volume_above_measured_percent": 12.8, "vCPU_hours": 153, "longest_run": "Our DFT code, PBE+U relaxation (32 atoms, 120 k-points, spin-polarised, 24 steps): 2.6 h on 32 vCPUs (Intel Xeon)", "notes_on_the_results": {"notes": ["Its relaxed structure has space group Pbcm."]}}], "hybrid functionals": [{"method": "B3LYP", "program": "our DFT code", "values": {"magnetic order": "none", "net spin moment": 0.0, "spin moment of Mo": 0.0}, "volume_above_measured_percent": 2.2, "vCPU_hours": 14, "longest_run": "Our DFT code, B3LYP single point (16 atoms, 5×5×5 k-mesh, spin-polarised): 20 min on 16 vCPUs (Intel Xeon)"}, {"method": "HSE06", "program": "our DFT code", "values": {"magnetic order": "none", "net spin moment": 0.0, "spin moment of Mo": 0.0}, "volume_above_measured_percent": -1.9, "vCPU_hours": 11, "longest_run": "Our DFT code, r²SCAN+U single point (32 atoms, 144 k-points, spin-polarised, light settings): 13 min on 16 vCPUs (Intel Xeon)"}, {"method": "HSE06+D3", "program": "our DFT code", "values": {"magnetic order": "none", "net spin moment": 0.0, "spin moment of Mo": 0.0}, "volume_above_measured_percent": -4.4, "vCPU_hours": 13, "longest_run": "Our DFT code, HSE06+D3 single point (16 atoms, 5×5×5 k-mesh, spin-polarised): 13 min on 16 vCPUs (Intel Xeon)"}, {"method": "HSEsol", "program": "our DFT code", "values": {"magnetic order": "none", "net spin moment": 0.0, "spin moment of Mo": 0.0}, "volume_above_measured_percent": -3.5, "vCPU_hours": 11, "longest_run": "Our DFT code, r²SCAN+U single point (32 atoms, 144 k-points, spin-polarised, light settings): 13 min on 16 vCPUs (Intel Xeon)"}, {"method": "PBE0", "program": "our DFT code", "values": {"magnetic order": "none", "net spin moment": 0.0, "spin moment of Mo": 0.0}, "volume_above_measured_percent": -1.8, "vCPU_hours": 33, "longest_run": "Our DFT code, PBE0 single point (16 atoms, 5×5×5 k-mesh, spin-polarised): 34 min on 16 vCPUs (Intel Xeon)"}, {"method": "r²SCAN0", "program": "our DFT code", "qualified_as": {"magnetic order": "its energy against the other sort of order wasn't established"}, "caution": "Some of these results are doubtful; see the notes after them.", "values": {"magnetic order": "ferrimagnetic", "net spin moment": 0.1, "spin moment of Mo": 0.65}, "volume_above_measured_percent": -1.0, "vCPU_hours": 20, "longest_run": "Our DFT code, r²SCAN0 relaxation (16 atoms, 5×5×5 k-mesh, spin-polarised, 6 steps): 20 min on 16 vCPUs (AMD EPYC)", "notes_on_the_results": {"notes": ["A second start, from d or f orbitals that a U had ordered, didn't converge. So a lower state with a gap may have been missed, which can lie 0.1 eV per atom or more below this one."]}}, {"method": "r²SCANh", "program": "our DFT code", "values": {"magnetic order": "none", "net spin moment": 0.0, "spin moment of Mo": 0.0}, "volume_above_measured_percent": -0.6, "vCPU_hours": 12, "longest_run": "Our DFT code, r²SCAN+U single point (32 atoms, 144 k-points, spin-polarised, light settings): 13 min on 16 vCPUs (Intel Xeon)"}]}}